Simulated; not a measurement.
{"material": "amorphous Si₅₅Sr₂₃P₂₂ oxide", "family": "silicate glasses and oxynitrides", "design": {"base": "Si", "second": "Sr", "second_percent": 23, "third": "P", "third_percent": 22, "fourth": null, "fourth_percent": 0, "nitrogen": 0}, "nominal_atomic_percent": {"O": 65.28, "P": 7.64, "Si": 19.1, "Sr": 7.99}, "method": "One cell of this glass, which learned potentials quenched from the melt and DFT then relaxed. One cell's values scatter about the glass's. Springs kept the hot anions from pairing. So fast a quench leaves more disorder than a real glass has, and the composition may really crystallise or unmix. VASP then calculated the cells in r²SCAN+rVV10 at one k-point, without spin. A cell counts as relaxed if no force is over 0.15 eV/Å. A learned potential proposes how the ions follow a strain or a field, and directions in which it slides are pinned. That can leave one cell's modulus a fifth too high. The moduli are Voigt's averages, an upper bound. Neighbours are counted within 1.32 times the cation's usual distance to its three nearest anions, and their means are over the cations. The mean bond length averages each kind of bond's median. The formation energy is from the elements' crystals and molecules, whose runs had their own cutoff and k-meshes, with no correction. The electrons' responses are plain r²SCAN's. The spectrum is of independent electrons on a finer mesh, with the empty bands raised by HSE06's shift. Tauc's line is fitted where α is 30,000 to 200,000 per cm, and no gap is given where it ends well below the cells' lowest transitions. The index is at 633 nm, from ε∞ in a finite field, with that spectrum's dispersion.", "check_against_measurements": {"summary": "Against measurements on dense films and bulk glasses of oxides and oxynitrides, this method's mean error, and its root-mean-square error in a change, were: density 1% low and 5% (45 cases); Young's modulus 18% low and 21% (29 cases); index 1% high and 3% (34 cases); dielectric constant κ 3% low and 37% (76 cases); Tauc gap 13% low and 23% (31 cases, and 1 with no value). Over amorphous materials of all sorts, they were 1% high and 2% for 50 bond lengths, and 1% high and 13% for 53 coordination numbers. No formation energy or thermal conductivity was compared.", "properties": {"density": {"bar": "met", "least_change_taken_as_resolved": "12%"}, "Young's modulus": {"bar": "missed, with an error in a change of 21% (23% among films), against a bar of 11% and 64% for predicting no change", "least_change_taken_as_resolved": "26%"}, "refractive index": {"bar": "missed, with an error in a change of 4.1% among films, against a bar of 3.5% and 19% for predicting no change", "least_change_taken_as_resolved": "7%"}, "dielectric constant κ": {"bar": "missed, with an error in a change of 37% (45% among films), against a bar of 15% and 90% for predicting no change", "least_change_taken_as_resolved": "57%"}, "Tauc gap": {"bar": "missed, with an error in a change of 23%, against a bar of 9% and 39% for predicting no change", "least_change_taken_as_resolved": "26%"}, "mean bond length": {"bar": "missed, with an error in a change of 2.7% among films, against a bar of 2% and 22% for predicting no change", "least_change_taken_as_resolved": "4%"}, "mean coordination number": {"bar": "missed, with an error in a change of 13% (15% among films), against a bar of 10% and 69% for predicting no change", "least_change_taken_as_resolved": "17%"}}}, "atoms_in_the_cell": {"O": 66, "P": 8, "Si": 19, "Sr": 8}, "density_g_per_cm3": 2.922, "youngs_modulus_gpa": 63.975, "mean_coordination": 4.629, "mean_bond_length_angstrom": 1.909, "formation_energy_ev_per_atom": -2.92, "static_dielectric_constant": 5.983, "refractive_index": 1.555, "tauc_gap_ev": 6.821, "bulk_modulus_gpa": 41.345, "shear_modulus_gpa": 25.753, "electronic_dielectric_constant": 2.387, "hse06_gap_between_levels_at_gamma_ev": 5.496, "failures": [], "structure_from_the_learned_potential": {"cubic_cell_side_angstrom": 11.327, "positions_angstrom": {"O": [[1.97, 5.43, 1.846], [6.132, 10.456, 6.883], [9.893, 1.875, 10.832], [4.164, 9.378, 1.567], [8.417, 5.928, 3.036], [0.079, 11.039, 10.13], [0.037, 7.971, 4.491], [4.293, 1.795, 4.931], [0.326, 5.782, 5.98], [9.364, 4.799, 6.984], [8.758, 3.159, 3.175], [11.07, 4.102, 10.894], [4.943, 9.363, 4.141], [6.656, 1.822, 3.818], [4.851, 0.246, 2.77], [6.161, 1.819, 6.925], [9.725, 2.159, 7.731], [6.829, 8.733, 11.011], [0.24, 10.789, 3.599], [0.386, 4.984, 8.464], [10.542, 0.528, 6.145], [8.801, 7.942, 1.292], [8.814, 4.483, 0.964], [6.806, 6.155, 0.966], [4.156, 0.804, 7.501], [3.669, 5.852, 6.436], [7.21, 4.838, 10.085], [6.511, 8.195, 7.971], [0.209, 2.37, 1.329], [10.276, 7.065, 7.955], [2.64, 10.215, 3.598], [4.748, 1.886, 0.135], [1.078, 2.159, 10.302], [2.405, 6.792, 4.536], [8.677, 2.033, 5.497], [2.0, 1.267, 3.177], [4.572, 2.807, 2.476], [3.475, 9.028, 10.438], [2.073, 5.329, 10.52], [1.701, 7.806, 6.733], [1.627, 8.61, 1.083], [5.962, 4.836, 6.833], [6.777, 7.938, 2.995], [0.683, 8.476, 9.189], [2.696, 0.074, 9.988], [4.092, 4.335, 0.562], [11.132, 2.855, 5.581], [4.954, 6.794, 4.536], [3.893, 3.425, 6.989], [1.214, 0.941, 7.984], [3.639, 4.638, 4.205], [8.472, 9.654, 7.107], [9.407, 8.537, 10.054], [0.388, 9.956, 7.045], [1.777, 0.262, 5.461], [6.409, 3.54, 0.996], [4.909, 10.526, 9.196], [8.889, 0.427, 3.37], [8.627, 10.491, 0.231], [6.865, 0.673, 9.079], [11.023, 6.539, 10.513], [6.959, 8.502, 5.515], [10.758, 4.886, 2.81], [4.304, 5.243, 8.736], [2.773, 9.661, 8.159], [3.723, 6.94, 0.474]], "P": [[7.036, 9.178, 6.995], [3.462, 10.195, 9.431], [3.674, 5.945, 4.867], [11.157, 2.598, 11.216], [1.601, 0.03, 3.889], [4.917, 3.093, 0.973], [10.05, 2.093, 6.257], [4.559, 4.828, 7.337]], "Si": [[5.765, 0.398, 7.928], [10.675, 5.566, 7.294], [7.364, 4.721, 0.312], [8.283, 1.797, 3.891], [0.721, 0.172, 6.678], [5.098, 1.672, 3.543], [3.112, 8.466, 0.657], [2.896, 5.498, 0.591], [7.684, 6.98, 2.059], [1.005, 7.132, 5.416], [1.179, 0.687, 9.61], [9.251, 4.559, 2.554], [4.136, 10.14, 2.997], [8.374, 8.926, 11.3], [4.594, 2.028, 6.512], [10.606, 7.667, 9.416], [1.35, 8.902, 7.808], [5.904, 8.106, 4.334], [0.547, 5.212, 10.038]], "Sr": [[1.314, 3.61, 3.458], [0.122, 7.062, 2.087], [10.485, 0.123, 1.424], [6.173, 11.159, 11.322], [9.24, 0.034, 9.095], [9.706, 9.781, 4.925], [7.696, 3.579, 8.028], [5.742, 6.898, 9.863]]}}, "structure_relaxed_by_dft": {"cubic_cell_side_angstrom": 11.299, "positions_angstrom": {"O": [[1.974, 5.4, 1.836], [6.12, 10.422, 6.862], [9.869, 1.875, 10.809], [4.161, 9.354, 1.566], [8.367, 5.889, 3.044], [0.088, 10.995, 10.127], [0.039, 7.964, 4.456], [4.258, 1.801, 4.918], [0.327, 5.768, 5.95], [9.338, 4.757, 6.95], [8.745, 3.135, 3.156], [11.049, 4.09, 10.865], [4.926, 9.341, 4.145], [6.629, 1.842, 3.823], [4.838, 0.253, 2.765], [6.135, 1.808, 6.896], [9.706, 2.161, 7.728], [6.81, 8.711, 10.982], [0.232, 10.776, 3.605], [0.384, 4.961, 8.429], [10.498, 0.536, 6.136], [8.783, 7.91, 1.293], [8.803, 4.472, 0.96], [6.779, 6.127, 0.961], [4.131, 0.795, 7.49], [3.639, 5.834, 6.415], [7.205, 4.826, 10.044], [6.497, 8.167, 7.955], [0.183, 2.381, 1.35], [10.244, 7.039, 7.924], [2.628, 10.198, 3.598], [4.723, 1.878, 0.109], [1.085, 2.147, 10.313], [2.4, 6.762, 4.5], [8.656, 2.063, 5.497], [1.992, 1.269, 3.156], [4.563, 2.807, 2.447], [3.481, 9.007, 10.407], [2.079, 5.313, 10.477], [1.709, 7.795, 6.688], [1.624, 8.588, 1.065], [5.928, 4.836, 6.81], [6.755, 7.917, 2.987], [0.693, 8.446, 9.155], [2.703, 0.067, 9.964], [4.105, 4.326, 0.533], [11.12, 2.845, 5.581], [4.937, 6.775, 4.53], [3.871, 3.419, 6.995], [1.202, 0.946, 7.979], [3.647, 4.611, 4.194], [8.457, 9.629, 7.106], [9.384, 8.517, 10.025], [0.387, 9.937, 7.023], [1.769, 0.284, 5.448], [6.403, 3.507, 0.969], [4.911, 10.499, 9.167], [8.848, 0.413, 3.394], [8.607, 10.469, 0.244], [6.851, 0.681, 9.061], [10.996, 6.52, 10.482], [6.95, 8.48, 5.507], [10.734, 4.889, 2.816], [4.279, 5.246, 8.719], [2.781, 9.634, 8.13], [3.728, 6.919, 0.47]], "P": [[7.026, 9.149, 6.984], [3.468, 10.165, 9.4], [3.665, 5.921, 4.848], [11.128, 2.595, 11.204], [1.595, 0.042, 3.881], [4.909, 3.079, 0.947], [10.025, 2.104, 6.256], [4.531, 4.826, 7.323]], "Si": [[5.748, 0.389, 7.91], [10.643, 5.538, 7.258], [7.353, 4.701, 0.302], [8.252, 1.797, 3.9], [0.71, 0.187, 6.664], [5.074, 1.684, 3.534], [3.115, 8.443, 0.649], [2.901, 5.477, 0.579], [7.657, 6.952, 2.058], [1.003, 7.117, 5.38], [1.184, 0.682, 9.604], [9.231, 4.544, 2.554], [4.125, 10.118, 2.997], [8.356, 8.902, 11.276], [4.564, 2.023, 6.501], [10.58, 7.647, 9.383], [1.357, 8.88, 7.774], [5.89, 8.084, 4.331], [0.552, 5.195, 10.003]], "Sr": [[1.304, 3.605, 3.467], [0.129, 7.043, 2.06], [10.444, 0.136, 1.445], [6.167, 11.134, 0.004], [9.221, 0.036, 9.077], [9.665, 9.75, 4.909], [7.654, 3.557, 7.998], [5.737, 6.874, 9.837]]}}, "run_times": ["melt and quench on the learned potential PET-MAD-S 1.6 (with VASP's single points, to correct its pressure), 6 runs (99 to 104 atoms): 5,033 to 8,420 s each on 4 vCPUs (AMD EPYC).", "r²SCAN+rVV10 relaxation in VASP, 6 runs (99 to 104 atoms): 339 to 1,583 s each on 16 vCPUs (AMD EPYC).", "r²SCAN response to a field in VASP, 4 runs (101 to 104 atoms): 1,053 to 2,381 s each on 16 vCPUs (AMD EPYC).", "r²SCAN response to a field in VASP (again, by damped steps, as the Born charges had missed their sum rule) (101 atoms): 1,800 s on 16 vCPUs (AMD EPYC).", "r²SCAN+rVV10 force constants in VASP, 4 runs (101 to 104 atoms): 532 to 828 s each on 16 vCPUs (AMD EPYC, Intel Xeon).", "r²SCAN+rVV10 elastic constants in VASP, 6 runs (99 to 104 atoms): 692 to 3,569 s each on 16 vCPUs (AMD EPYC).", "HSE06 levels in VASP, 4 runs (101 to 104 atoms): 144 to 284 s each on 16 vCPUs (AMD EPYC).", "r²SCAN optical spectrum in VASP, 4 runs (101 to 104 atoms): 669 to 1,209 s each on 16 vCPUs (AMD EPYC)."]}